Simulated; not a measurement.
{"formula": "Cr3(P2O7)2", "space_group": "P-1", "property": "electronic permittivity and Born charges", "method": {"name": "HSE06 perturbation theory, with the ions held, on the structure from r²SCAN+U (U = 1 eV on Cr), in its magnetic order", "program": "dft", "known_error": "In our tests of HSE06 on 15 magnetic insulators, beside four in which it gave no value or didn't finish, the electronic permittivity was typically 6% from the measured one, and no crystal's mean error was much over 10%, except in two compounds of Eu, whose values were 20 and 51% too high."}, "notes": ["The indices and the reflectance, at normal incidence, hold well below the gap and above the vibrations, and the polarisability is by Clausius and Mossotti's relation. A single permittivity is a mean over directions, and the single index and the reflectance follow from the mean electronic permittivity. The principal indices are listed lowest first, and the birefringence is their spread.", "Tensors have x along a and y in the plane of a and b, and a Born tensor is that of the atom at its site's listed position, with a row for each direction of the field. An element's sites are numbered in the structure's order.", "The structure's stability wasn't tested in HSE06.", "The remaining notes are on the crystal's structure and ground state.", "In our tests on oxides, the gap in r²SCAN with a U missed measured ones by 0.5 eV on average, and was about as often too wide as too narrow.", "r²SCAN+U can choose the wrong magnetic order, or give one to a crystal that really has none."], "caution": "Some of these results are doubtful; see the notes after them.", "structure": {"cell": {"a": 4.726, "b": 7.894, "c": 12.695, "alpha": 89.66, "beta": 89.63, "gamma": 87.74}, "sites": [["Cr", "1a", 0, 0, 0], ["Cr", "1h", 0.5, 0.5, 0.5], ["Cr", "2i", 0.2126, 0.9897, 0.7633], ["Cr", "2i", 0.2663, 0.4911, 0.7306], ["P", "2i", 0.001, 0.7535, 0.5615], ["P", "2i", 0.2601, 0.2625, 0.1563], ["P", "2i", 0.2677, 0.7947, 0.3489], ["P", "2i", 0.474, 0.2506, 0.9373], ["O", "2i", 0.018, 0.7986, 0.2738], ["O", "2i", 0.0234, 0.876, 0.6501], ["O", "2i", 0.0899, 0.4001, 0.2086], ["O", "2i", 0.0942, 0.0965, 0.1399], ["O", "2i", 0.1503, 0.8412, 0.464], ["O", "2i", 0.1795, 0.5877, 0.5838], ["O", "2i", 0.2257, 0.7962, 0.0329], ["O", "2i", 0.2962, 0.2915, 0.4656], ["O", "2i", 0.3118, 0.0872, 0.9083], ["O", "2i", 0.3135, 0.3249, 0.0384], ["O", "2i", 0.395, 0.6112, 0.3624], ["O", "2i", 0.4415, 0.3824, 0.8543], ["O", "2i", 0.4558, 0.7801, 0.7925], ["O", "2i", 0.4882, 0.9192, 0.3224]], "relaxed_in": "r²SCAN+U (U = 1 eV on Cr)", "starting_structure": "a calculated one from the Materials Project"}, "values": {"electronic_permittivity": 3.1, "refractive_index": 1.76, "principal_refractive_indices": [1.743, 1.763, 1.78], "birefringence": 0.037, "reflectance_below_the_gap": 0.076, "electronic_polarisability_Å3_per_formula_unit": 23.3, "electronic_permittivity_tensor": [[3.12, -0.04, 0.01], [-0.04, 3.07, -0.04], [0.01, -0.04, 3.13]], "born_charges_e": [{"site": "Cr1", "mean": 3.24, "tensor": [[3.43, -0.8, -0.02], [-0.11, 2.81, 0.07], [-0.05, -0.11, 3.49]]}, {"site": "Cr2", "mean": 3.36, "tensor": [[3.49, 0.61, -0.03], [-0.11, 3.32, -0.25], [-0.1, 0.05, 3.27]]}, {"site": "Cr3", "mean": 3.55, "tensor": [[3.58, -0.29, -0.05], [0.19, 3.38, -0.07], [0.14, -0.29, 3.69]]}, {"site": "Cr4", "mean": 2.38, "tensor": [[2.21, -0.22, -0.13], [-0.55, 2.39, -0.19], [-0.07, -0.07, 2.53]]}, {"site": "P1", "mean": 4.16, "tensor": [[4.11, -0.05, 0.23], [0.38, 4.05, 0.55], [-0.14, 0.27, 4.33]]}, {"site": "P2", "mean": 3.96, "tensor": [[4.23, 0.3, -0.04], [-0.23, 3.69, 0.47], [0.13, 0.17, 3.96]]}, {"site": "P3", "mean": 4.1, "tensor": [[4.34, -0.09, 0.12], [-0.31, 3.9, -0.92], [-0.17, -0.58, 4.04]]}, {"site": "P4", "mean": 3.97, "tensor": [[4.11, 0.22, 0.26], [-0.25, 3.77, -0.57], [0.02, -0.03, 4.04]]}, {"site": "O1", "mean": -1.81, "tensor": [[-2.2, 0.41, -0.73], [0.5, -1.74, 0.54], [-0.72, 0.36, -1.5]]}, {"site": "O2", "mean": -1.91, "tensor": [[-1.19, -0.28, -0.48], [-0.34, -2.0, -1.21], [-0.42, -1.13, -2.53]]}, {"site": "O3", "mean": -1.7, "tensor": [[-1.86, 0.62, 0.51], [0.74, -1.84, -0.6], [0.48, -0.56, -1.38]]}, {"site": "O4", "mean": -1.87, "tensor": [[-1.87, -0.91, 0.06], [-0.76, -1.8, -0.38], [0.11, -0.29, -1.95]]}, {"site": "O5", "mean": -1.89, "tensor": [[-1.43, -0.02, 0.8], [-0.14, -1.2, 0.42], [0.95, 0.28, -3.03]]}, {"site": "O6", "mean": -1.82, "tensor": [[-1.85, 0.83, 0.15], [0.8, -1.9, 0.06], [0.16, 0.11, -1.7]]}, {"site": "O7", "mean": -1.74, "tensor": [[-2.53, 0.89, -0.5], [0.87, -1.54, 0.33], [-0.41, 0.27, -1.14]]}, {"site": "O8", "mean": -1.78, "tensor": [[-2.54, -0.86, -0.48], [-0.91, -1.64, -0.32], [-0.42, -0.31, -1.16]]}, {"site": "O9", "mean": -1.85, "tensor": [[-1.85, -0.86, 0], [-0.73, -1.78, -0.22], [-0.03, -0.37, -1.93]]}, {"site": "O10", "mean": -1.83, "tensor": [[-1.34, -0.03, 0.66], [0.09, -1.13, -0.12], [0.69, -0.09, -3.04]]}, {"site": "O11", "mean": -1.84, "tensor": [[-1.48, 0.67, -0.09], [0.71, -2.25, 0.61], [0.01, 0.52, -1.79]]}, {"site": "O12", "mean": -1.73, "tensor": [[-1.11, 0.12, -0.3], [0.25, -1.91, 1.03], [-0.32, 0.9, -2.16]]}, {"site": "O13", "mean": -1.83, "tensor": [[-2.39, 0.57, -0.61], [0.66, -1.8, 0.12], [-0.69, 0.21, -1.3]]}, {"site": "O14", "mean": -1.82, "tensor": [[-2.4, -0.92, 0.64], [-0.87, -1.71, 0.56], [0.76, 0.67, -1.37]]}]}, "ground_state": {"method": "r²SCAN+U", "program": "dft", "energy_above_hull_meV_per_atom": 6, "magnetic_order": "ferrimagnetic", "kind_of_order_is_decided_in_this_method": false}, "notes_on_the_results": {"notes": ["Where the gap without exact exchange is narrow or closed, as it is here, HSE06's electronic permittivity can be far off.", "The remaining notes are on the crystal's structure and ground state.", "The magnetic order is undecided, since the lowest states are too close to rank with confidence.", "The gap depends on the order: in r²SCAN+U and on the same k-points, another state, with opposed spins and no net moment, has a gap that is 0.09 eV wider."]}, "run_times": {"this_property": ["HSE06 single point (42 atoms, 12 k-points, spin-polarised): 8.6 min on 16 vCPUs (AMD EPYC).", "HSE06 DFPT permittivity and Born charges with their ground state (42 atoms, 12 k-points, further k-points of its own for the field's response, spin-polarised): 11 min on 32 vCPUs (AMD EPYC).", "Together these used 8.4 vCPU-hours."]}}